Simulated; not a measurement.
{"formula": "CsMgPuSe3", "space_group": "Cmcm", "property": "altermagnetism and spin splitting", "method": {"name": "r²SCAN+rVV10", "program": "dft", "known_error": "Its classing of a given order agreed with a second analysis for all 137 antiferromagnets in our tests, so it is as sure as the calculated order and structure."}, "notes": ["The values leave out spin–orbit coupling.", "The remaining notes are on the crystal's structure and ground state.", "A partly filled 5f shell has several states in r²SCAN, and a calculation can end in one that is up to 0.1 eV per atom above the lowest, with another gap and another ranking of the magnetic orders.", "The moments on plutonium are the spins alone, without the orbital moment, which opposes the spin and is usually as large or larger. The real moments on plutonium, and their order, may be quite different, or they may vanish. With five 5f electrons plutonium's real moment is about 1 μB at most, and with six it is zero, so a larger spin here doesn't mean a larger real moment.", "r²SCAN puts the filled 5f levels of plutonium too high and the empty ones too low, so the real gap may be much wider than r²SCAN's.", "With spin–orbit coupling a gap in r²SCAN+rVV10 is usually too narrow, so it needn't be nearer the real one than the gap without.", "r²SCAN+rVV10 can choose the wrong magnetic order, or give one to a crystal that really has none."], "caution": "The crystal's structure or ground state is in some doubt; see the notes after the results.", "structure": {"cell": {"a": 4.359, "b": 15.621, "c": 11.316}, "sites": [["Cs", "4c", 0, 0.2593, 0.25], ["Mg", "4c", 0, 0.5377, 0.25], ["Pu", "4a", 0, 0, 0], ["Se", "4c", 0, 0.9456, 0.25], ["Se", "8f", 0, 0.3806, 0.5566]], "relaxed_in": "r²SCAN+rVV10", "starting_structure": "a calculated one from the Alexandria database"}, "values": {"is_altermagnet": false, "largest_spin_moment_within_a_sphere_μB": 4.83, "best_other_order_less_best_altermagnet_meV_per_magnetic_atom": -3.1}, "ground_state": {"method": "r²SCAN+rVV10", "program": "dft", "energy_above_hull_meV_per_atom": 13, "magnetic_order": "antiferromagnetic"}, "notes_on_the_results": {"notes": ["In the calculated order, spins are opposed in all of the Pu–Pu pairs at 4.36 Å and in all at 5.66 Å. The real crystal's pattern can be another.", "It isn't an altermagnet, since a translation takes one spin's atoms to the other's, which makes the two spins' bands the same at every k-point. Of the orders that were searched, the best altermagnet lies 3.1 meV per Pu higher. That compares the best order of each sort on the structure and k-points of the search's rougher runs, and so leaves out what each gains by relaxing.", "The remaining notes are on the crystal's structure and ground state.", "The ground state's band edges weren't searched for again with spin–orbit coupling, so its gap with that may be too wide."]}}